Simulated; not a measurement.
{"step": "COOH* → COH* + O*", "face": "Mo(111)", "about": "Part of a network of reactions for the thermal atomic layer deposition of Mo on itself. The slab was cut from the crystal at rev-vdW-DF2's lattice (a = 3.149 Å), and is 9.7 Å thick, with its lowest 50% of atoms held. In rev-vdW-DF2 its surface energy is 8% above that of the lowest face that was tried, (110). In rev-vdW-DF2's tests of this slab with Cl, CO and an adatom, a finer k-mesh than the energies' moved an energy of adsorption by up to 0.03 eV (1.5%), a wider cell (where the site was the same) by 0.010 eV (0.6%), and more held layers by 0.06 eV (3.7%), where the percentages are of those energies' mean size.", "method": "Plane-wave PAW DFT in our DFT code. rev-vdW-DF2 made the structures and vibrations, from starts that learned potentials proposed, and r²SCAN+rVV10, optB88-vdW and RPBE are single points on those structures. optB88-vdW is close kin to rev-vdW-DF2, so their agreement shows little, and RPBE has no dispersion, so it binds large fragments too weakly. A star marks what is adsorbed. Each fragment is alone in its cell on a clean face, where a film that grows is crowded and rough. Energies are electronic, with no zero-point energy unless they say so. The slab is Mo84, with its lowest 42 atoms held, in a cell of 1.20 nm² by 25 Å, with a dipole correction. Its k-mesh is 2×2 shifted for structures and 3×3 shifted for energies, which are extrapolated from a Gaussian smearing of 0.2 eV. Each energy had a search for lower electronic states. rev-vdW-DF2's also tested for a magnet, and the other methods have spin only where it found one. Wavenumbers are with the slab held still, so by the reduced mass the stretch of a bond to one of its atoms is too low, by up to about half where that atom is much the lighter. Reactants and products are each at their lowest found, and apart, from runs that aren't among those timed here. Atoms count as bonded within 1.22 times the sum of their covalent radii plus 0.1 Å, and hollows of different stacking aren't told apart.", "search": "The learned potential PET-MAD began 18 scans and 40 guesses with the bonds half made, and refined the lowest, which it also tried at 24 other places. Another learned potential climbed from 32 copies of the lowest tops. DFT tried 4 of the lowest paths, and a lower one may exist. Moves between sites and conformers are taken to be faster than the step. One calculator jumped between all these structures, which is the likely cause of any warning on its trajectory's energy.", "known_errors": ["Against 15 barriers of small molecules on Ru, Rh, Ir and NiAl, derived from measurements (three are those of functionals that match molecular beams, one of them RPBE), the mean absolute error was 0.41 eV (46% of the mean size) in rev-vdW-DF2, 0.50 (55%) in r²SCAN+rVV10, 0.35 (39%) in optB88-vdW and 0.16 (18%) in RPBE. On average rev-vdW-DF2 put the 7 from the gas 0.56 eV (77%) too low, the 5 splittings on the surface 0.29 eV (31%) too low and the 3 recombinations 0.28 eV (22%) too high. In rev-vdW-DF2, 29 differences between them of over 0.2 eV (0.87 on average) were 58% off, and 86% had the right sign. So rev-vdW-DF2 missed our pass mark (0.2 eV and 25%, with differences under 50% off and 85% right in sign). RPBE met it. Trends between faces are barely tested. No measured case had a halogen, a precursor or a large ligand, or was on Mo or a silicide.", "A random 162 steps were searched again on PET-MAD alone, about three times as hard and from another seed. In rev-vdW-DF2 its top was over 0.1 eV lower (about 14% of a typical barrier) in 24, and that much higher in 11. Only 10 of the lower ones were converged saddles that lead to the products, and those were at most 0.5 eV lower.", "As a test of the program alone, VASP made r²SCAN+rVV10 single points on the same structures for 1099 steps of smaller fragments without spin. Its barriers differed from our DFT code's by a mean 0.004 eV (0.6% of their mean size), and by at most 0.03."], "outcome": "The top is a saddle that was converged on DFT's forces, with a negative curvature along its mode. DFT relaxations from its two sides gave the structures before and after it. Those could stop at 0.05 eV/Å, so either may be a shelf and no true minimum.", "top_above_the_reactants_eV": {"rev-vdW-DF2": 0.89, "r²SCAN+rVV10": 0.99, "optB88-vdW": 0.98, "RPBE": 1.19, "range": "0.30 eV, 30% of their mean size (0.10 eV without RPBE)"}, "reaction_energy_eV": {"rev-vdW-DF2": -0.73, "r²SCAN+rVV10": -0.7, "optB88-vdW": -0.64, "RPBE": -0.34, "range": "0.39 eV, 65% of their mean size (0.09 eV without RPBE)", "signs": "agree"}, "rates": {"about": "By transition-state theory, at kT/h over the highest in free energy of the top and the two sides, with no tunnelling, diffusion or count of equivalent paths. Where two fragments meet, a constant is per site, and is to be multiplied by both coverages. The adsorbate's atoms vibrate harmonically on a rigid slab, with imaginary modes and those under 50 cm⁻¹ raised to that, which understates the entropy of what is loosely bound.", "°C": [200, 300, 400], "forward": {"rev-vdW-DF2_zero_point_change_to_the_top_eV": -0.08, "rev-vdW-DF2_prefactor_over_the_top_at_300_°C_per_s": "4.1e+12", "log10_rate_constant_per_s": {"rev-vdW-DF2": [3.9, 5.5, 6.6], "r²SCAN+rVV10": [2.8, 4.6, 5.8], "optB88-vdW": [3.0, 4.7, 6.0], "RPBE": [0.7, 2.9, 4.3], "range": [3.2, 2.6, 2.3], "range_without_RPBE": [1.1, 0.9, 0.8]}}, "backward": {"rev-vdW-DF2_zero_point_change_to_the_top_eV": -0.03, "rev-vdW-DF2_prefactor_over_the_top_at_300_°C_per_s": "9.9e+12", "log10_rate_constant_per_s": {"rev-vdW-DF2": [-4.1, -1.0, 1.1], "r²SCAN+rVV10": [-4.8, -1.6, 0.6], "optB88-vdW": [-3.9, -1.0, 1.2], "RPBE": [-3.0, -0.2, 1.8], "range": [1.8, 1.4, 1.2], "range_without_RPBE": [0.9, 0.6, 0.6]}}}, "in_rev-vdW-DF2": {"apart": {"COOH*": "O to 1 Mo (×2); C to 2 Mo", "COH*": "C to 4 Mo; O to 1 Mo", "O*": "O to 4 Mo"}, "along_the_path": {"before": {"eV_against_the_top_on_the_structures_mesh": -0.4, "parting_O1–C2_Å": 1.35, "bonded": "O to 2 Mo; C to 3 Mo; O to 1 Mo"}, "top": {"eV_against_the_top_on_the_structures_mesh": 0.0, "parting_O1–C2_Å": 1.74, "bonded": "O to 2 Mo; C to 4 Mo; O to 1 Mo"}, "after": {"eV_against_the_top_on_the_structures_mesh": -1.32, "parting_O1–C2_Å": 2.88, "bonded": "O to 2 Mo; C to 4 Mo; O to 1 Mo"}}, "at_the_top": {"bonds_to_the_slab_Å": {"O1–Mo(s)": [2.1, 2.1], "C2–Mo(s)": [2.12, 2.22, 2.3, 2.51], "O3–Mo(s)": [2.34]}, "own_bonds_Å": {"O1–C2": 1.74, "C2–O3": 1.42, "O3–H4": 0.99}, "bader_charge_e": -1.54, "bader_charges_e": {"O1": -0.95, "C2": -0.04, "O3": -1.07, "H4": 0.53}, "work_function_eV": {"clean": 4.27, "with_it": 4.29}, "d_band_centre_of_the_bonded_atoms_when_clean_eV": -0.18, "largest_move_of_a_slab_atom_Å": 0.12, "wavenumbers_cm-1": "514i 153 192 219 302 370 438 467 568 924 1170 3264", "structure_Å": "O1 0.00 0.00 1.04; C2 -0.28 1.64 0.54; O3 -0.93 2.18 1.68; H4 -1.72 1.61 1.89; Mo(s) 0.04 -1.28 -0.62; Mo(s) 1.70 0.75 0.05; Mo(s) -0.87 1.26 -1.46; Mo(s) 0.93 3.19 -0.67; Mo(s) -1.71 3.64 0.03"}}, "run_times": ["a search for a fragment's poses with the learned potential PET-MAD (88 atoms): 762 s on 16 vCPUs (Intel Xeon).", "a search for a step's saddles with the learned potential PET-MAD (88 atoms): 304 s on 16 vCPUs (AMD EPYC).", "rev-vdW-DF2 search for a saddle and its ends in our DFT code, with the learned potential PET-MAD choosing the steps, 2 runs (88 atoms): 1,478 to 17,496 s each on 16 vCPUs (Intel Xeon).", "rev-vdW-DF2 relaxation of a slab in our DFT code (84 atoms): 71 s on 16 vCPUs (Intel Xeon).", "rev-vdW-DF2 single point on a slab in our DFT code, with a search for lower electronic states, 3 runs (84 to 88 atoms): 55 to 929 s each on 16 vCPUs (AMD EPYC, Intel Xeon).", "r²SCAN+rVV10 single point on a slab in our DFT code, with a search for lower electronic states, 2 runs (84 to 88 atoms): 183 to 249 s each on 16 vCPUs (AMD EPYC).", "optB88-vdW single point on a slab in our DFT code, with a search for lower electronic states, 2 runs (84 to 88 atoms): 81 to 250 s each on 16 vCPUs (Intel Xeon).", "RPBE single point on a slab in our DFT code, with a search for lower electronic states, 2 runs (84 to 88 atoms): 164 to 168 s each on 16 vCPUs (Intel Xeon).", "searches for saddles and their ends with a learned potential, and not DFT (88 atoms): 20 s on one shared H100.", "rev-vdW-DF2 force constants of an adsorbate by finite differences in our DFT code (88 atoms): 580 s on 16 vCPUs (AMD EPYC)."]}